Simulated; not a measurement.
{"property": "capture of carriers at a defect's level", "host": "rock-salt MgO", "formula": "MgO", "space_group": "Fm-3m", "defect": "Pd on a site of Mg", "symbol": "Pd_Mg", "level": "(+2/+1)", "series": ["Capture at the levels of Pd_Mg in rock-salt MgO", "Capture at the (+2/+1) level of Pd_Mg in rock-salt MgO, alone and with a neighbouring defect", "Capture at the (+2/+1) level of defects on a site of Mg in rock-salt MgO", "Capture at the (+2/+1) level of Pd on a cation's site, in several hosts"], "method": "Every value is calculated by DFT, and not measured, in our plane-wave PAW DFT code. Each is under its method's name: the screened hybrid HSE06; DD-r²SCAN, which is r²SCAN with a share of 1/ε∞ = 0.333 of unscreened exact exchange; the middle-range hybrid HISS; or plain r²SCAN, whose gap is too narrow. The cell has 160 sites, on r²SCAN's lattice, with one mean-value k-point and smooth cutoffs centred on 510 eV (HSE06 and HISS) and 540 eV (DD-r²SCAN and r²SCAN). Each charge's start came from a search of many sites, shapes and spins in r²SCAN and HSE06. HSE06 relaxed those starts. To find two states that a downhill path joins, one charge's structure is then given the other charge and relaxed. Each method relaxed both states at those spins, and followed each along the line through the minima, with closed shells kept unpolarised. Lower electronic states were searched for at both minima's structures, and not at the other points. The points take a looser SCF tolerance than the default, which moved a test's energy by under 0.2 meV. Where the carrier leaves its orbital on the defect, the difference of the two curves is extended as a straight line. Levels have Kumagai and Oba's correction (Phys. Rev. B 89, 195205), and count from that method's own band edges. The ions beyond the cell are added, as a second vibration that a point charge displaces, to the relaxation energies, Huang–Rhys factors, light, barriers and cross-sections. Cross-sections follow Alkauskas, Yan and Van de Walle (Phys. Rev. B 90, 075202), on each method's anharmonic curves. All take HSE06's electron–phonon coupling with the bands within 26 meV of the edge, uncorrected for the cell's charge, and a point charge's Sommerfeld factor at HSE06's harmonic mean mass. That analysis is by our own code. There is no spin–orbit coupling, dispersion term, vibrational entropy or narrowing of the gap by vibrations.", "lab_check": {"result": "This kind missed most of the marks that were set before it was compared with measurements. Only its levels passed. The figures are HSE06's, mostly for Si, Ge and GaN, and no gate oxide or silicon nitride was checked.", "levels": "Passed in HSE06 and DD-r²SCAN, and missed in the other two. 55 of 57 were found, and missed by 0.13 eV on average (10% of the gap), and by up to 0.67. DD-r²SCAN's missed by 0.13, HISS's by 0.18 and r²SCAN's by 0.28. Differences within a host missed by 0.14 eV, which is 90% of their mean size, though those over 0.2 eV had the right sign in 93% of pairs. The only three in oxides (Ga₂O₃ and ZnO) were all about 0.4 eV too shallow (34 to 71% of their depth). HSE06's gaps of GaN and AlN are 8% too narrow, and the other hybrids' 5 to 16% too wide. Oxides' gaps may be further off.", "relaxation_energies": "Missed. 20 were too large by 0.17 eV on average (53% of the measured mean), as an offset and not a factor, and the other hybrids' were larger still. In GaN about 0.07 eV of that comes from how the measured ones are defined. Changes within a host were good to 28%, and those over 0.1 eV had the right sign in 96% of pairs. Ten phonon energies were 37% too low, largely as they leave out the ions beyond the cell.", "light": "Missed. All 16 energies were too low, by 0.45 eV on average (17%; DD-r²SCAN's missed by 12% and HISS's by 11%) and by up to 1.3 in ZnO, though changes over 0.2 eV within a host all had the right sign. Ten widths in GaN were within 11% on average, but their order was unreliable.", "cross_sections": "Missed badly. 30 of 44 got a value. The 16 that release under three times their relaxation energy were off by a median factor of 10, and by up to 10⁵. The other 14 were off by a median factor of about 6,000, and by up to 10¹⁰ or more, nearly all too low, as were all 7 at attractive centres.", "barriers": "Missed. The cross-sections' own had a value for only 11, which missed by 0.02 eV on average, or as much as their size. Of the 16 classical barriers on the curves, 8 were under 0.1 eV, and the rest were 0.12 to 2.3 eV. So a high barrier or a small cross-section here doesn't show that the real capture is slow."}, "known_error": "A random sample, of 69 levels of 25 defects, was repeated in HSE06 in a cell about twice as large, at one k-point. In gaps over 2 eV the levels moved by 0.3% of the gap on average, the relaxation energies by 1.5% of their mean and the barriers by 5% of theirs. In narrower gaps those were 1.3%, 7% and 27%, the last mostly in a few cases. Cross-sections typically moved under twofold, but at worst by over 10⁵ (in Ge). By the later, fuller set of those repeats, about one in nine distances between the minima, and one in seven Huang–Rhys factors, moved by 10% or more. Searching 26 crossings in all coordinates changed their barriers by about 20% of their mean, and lowered 5 by over 0.1 eV. In a small cell, VASP's HSE06 repeated 172 sums of the two relaxation energies to 0.3% of their mean in the wider gaps, and to 0.5% in the narrower. In one more it ended in another electronic state, and was 55% higher. A barrier that rests on an extended curve is rough. Searching 47 defects again, with three times the random moves, found a state that was over 0.1 eV lower at 5 of their 154 stable charges (3%), all in oxides.", "definitions": "Q is the mass-weighted distance along the straight line from the higher charge's minimum (x = 0) to the lower's (x = 1). A charge's relaxation energy is its energy at the other's structure above its own minimum. Its phonon energy is from the cell's curvature along Q about that minimum, and its Huang–Rhys factor counts the phonons in its relaxation. A barrier on the curves is the least classical energy at which the two states meet, with the carrier at its band's edge. Tunnelling or a crossing off the line can make a real activation energy far lower, and a repulsive centre's field adds to it. Marcus's is (released − λ)²/4λ, for the mean relaxation energy λ, where the two are within twofold. A capture is inverted if it releases more than the final charge's relaxation energy. Light's energies are vertical ones, between the level and that band's edge. They're given where they lie in the gap and both charges keep the carrier on the defect, and don't show that it glows. A width is at half height, for a Gaussian. It takes one vibration along the line for all those in the cell, and so is narrower than they would give wherever soft and stiff ones both take part. A cross-section is for direct capture by many phonons alone, into one final structure, and is the coefficient over √(3kT/m), with the density-of-states mass. It leaves out capture through excited or hydrogen-like states, other vibrations, Auger capture and light, so a real one can be far larger. The carrier is taken to be in its band, though many oxides trap holes by themselves. A host's atom between the sites, with an empty site beside it, has sometimes just swung aside by about 1 Å, with its bonds whole. A small v is a vacancy.", "notes_with_values_in_HSE06_unless_they_name_another_method": ["Some of these results are doubtful; see the notes after them."], "band_gap_eV": {"HSE06": 6.54, "DD-r²SCAN": 8.62, "HISS": 7.81, "r²SCAN": 5.69}, "level_above_valence_band_eV": {"HSE06": 1.73, "DD-r²SCAN": 2.51, "HISS": 2.11, "r²SCAN": 1.1}, "distance_between_the_minima_u½Å": {"HSE06": 1.45, "DD-r²SCAN": 1.5, "HISS": 1.49, "r²SCAN": 1.37}, "longest_move_of_an_atom_Å": {"HSE06": 0.2, "DD-r²SCAN": 0.21, "HISS": 0.21, "r²SCAN": 0.19}, "part_of_each_relaxation_energy_from_ions_beyond_the_cell_eV": 0.42, "states": [{"charge": 2, "net_spin_μB": 0, "structure_in_HSE06": "One Pd lies on a 6-fold site of Mg, with 6 O at 2.01 Å.", "relaxation_energy_eV": {"HSE06": 1.41, "DD-r²SCAN": 1.53, "HISS": 1.54, "r²SCAN": 1.24}, "phonon_energy_meV": {"HSE06": 68, "DD-r²SCAN": 69, "HISS": 70, "r²SCAN": 65}, "Huang_Rhys_factor": {"HSE06": 19.0, "DD-r²SCAN": 21.0, "HISS": 21.0, "r²SCAN": 17.0}}, {"charge": 1, "net_spin_μB": 1, "relaxation_energy_eV": {"HSE06": 1.55, "DD-r²SCAN": 1.67, "HISS": 1.69, "r²SCAN": 1.4}, "phonon_energy_meV": {"HSE06": 66, "DD-r²SCAN": 67, "HISS": 67, "r²SCAN": 65}, "Huang_Rhys_factor": {"HSE06": 22.0, "DD-r²SCAN": 23.0, "HISS": 23.0, "r²SCAN": 20.0}}], "electron_capture": {"reaction": "Pd_Mg(+2) + e⁻ → Pd_Mg(+1)", "centre": "attractive", "energy_released_eV": {"HSE06": 4.81, "DD-r²SCAN": 6.12, "HISS": 5.7, "r²SCAN": 4.59}, "barrier_rests_on_an_extended_curve_in": "HSE06, DD-r²SCAN, HISS and r²SCAN", "barrier_on_the_curves_eV": {"DD-r²SCAN": "over 2.5", "HISS": "over 2.5"}, "Marcus's_barrier_eV": {"HSE06": 1.87, "DD-r²SCAN": "over 2.5", "HISS": "over 2.5", "r²SCAN": 2.02}, "emitted_light_eV": {"HSE06": 3.26, "DD-r²SCAN": 4.44, "HISS": 4.02, "r²SCAN": 3.18}, "absorbed_light_that_frees_the_carrier_eV": {"HSE06": 6.22, "DD-r²SCAN": 7.65, "HISS": 7.25}, "doubts_on_the_cross_section": "In HSE06 the capture releases over three times its relaxation energy, where one vibration gives far too little, and other routes usually take over. An attractive centre often captures much faster through its hydrogen-like states.", "direct_multiphonon_cross_section_at_300_K_cm²": {"HSE06": "under 1e-24", "DD-r²SCAN": "under 1e-24", "HISS": "under 1e-24", "r²SCAN": "under 1e-24"}, "in_HSE06": {"coupling_eV_per_u½Å": 0.089, "coupling_taken_at": "Pd_Mg(+1)", "Sommerfeld_factor_at_300_K": 20.0}}, "hole_capture": {"reaction": "Pd_Mg(+1) + h⁺ → Pd_Mg(+2)", "centre": "repulsive", "energy_released_eV": {"HSE06": 1.73, "DD-r²SCAN": 2.51, "HISS": 2.11, "r²SCAN": 1.1}, "barrier_on_the_curves_eV": {"HSE06": 0.02, "HISS": 0.06, "r²SCAN": 0.0}, "Marcus's_barrier_eV": {"HSE06": 0.01, "DD-r²SCAN": 0.13, "HISS": 0.04, "r²SCAN": 0.01}, "emitted_light_eV": {"HSE06": 0.32, "DD-r²SCAN": 0.98, "HISS": 0.56}, "its_width_at_0_K_eV": {"DD-r²SCAN": 0.74}, "absorbed_light_that_frees_the_carrier_eV": {"HSE06": 3.28, "DD-r²SCAN": 4.18, "HISS": 3.79, "r²SCAN": 2.51}, "doubts_on_the_cross_section": "The coupling along the line is very weak, as it is where symmetry forbids it, so other vibrations, or a band just past the edge, may carry the capture. The coupling was taken at a minimum beyond the stretch over which the curves follow one orbital, so it may be another orbital's. The coupling is that of one of several orbitals of nearly the same energy, so the carrier's own may differ.", "direct_multiphonon_cross_section_at_300_K_cm²": {"HSE06": 7.5e-23, "DD-r²SCAN": 3.4e-24, "HISS": 3.5e-23, "r²SCAN": 9.2e-23}, "its_range_among_the_hybrids_in_decades": 1.3, "in_HSE06": {"coupling_eV_per_u½Å": 0.0001, "coupling_taken_at": "Pd_Mg(+2)", "Sommerfeld_factor_at_300_K": 0.0013, "coefficient_at_300_K_cm³_per_s": 5.8e-16, "cross_section_cm²": {"150 K": 1e-23, "450 K": 1.9e-22}, "its_activation_energy_near_300_K_eV": 0.06}}, "agreement_between_methods": {"the_level_lies": {"in the gap's lower half": "HSE06, DD-r²SCAN, HISS and r²SCAN"}, "the_lower_barrier_on_the_curves_is": {"the hole's": "HSE06, DD-r²SCAN, HISS and r²SCAN"}, "the_electron's_capture_is": {"inverted": "HSE06, DD-r²SCAN, HISS and r²SCAN"}, "the_hole's_capture_is": {"inverted": "HSE06, DD-r²SCAN and HISS", "not inverted": "r²SCAN"}, "range_of_λ_among_the_hybrids_as_percent_of_its_mean": 8}, "atoms_in_HSE06": {"orbital_that_takes_the_carrier": "By Löwdin's projections at x = 0.5 and one k-point, which can make like atoms differ, it has 45% on Pd1 (mostly d), 17% on O2 (mostly p) and 17% on O3 (mostly p), and 0% on the half of the atoms that is furthest from the defect.", "bonds_and_near_distances_that_change_most_Å_from_+2_to_+1": ["Mg2–O2 2.269 → 2.048", "O3–Mg1 2.269 → 2.048", "O2–Pd1 2.007 → 2.212", "O3–Pd1 2.007 → 2.212", "O5–Mg4 2.271 → 2.195", "Mg3–O6 2.271 → 2.195"], "columns": "atom | place at x = 0, in Å from the defect's middle | move to x = 1, in Å | moments at x = 0 and 1, in μB | Bader charges likewise", "nearest_atoms": ["Pd1 | 0.00 0.00 0.00 | 0.00 0.00 0.00 | 0.00 0.59 | 1.46 1.20", "O1 | 0.00 0.00 2.01 | 0.00 0.00 0.04 | 0.00 0.02 | -1.43 -1.49", "O2 | -2.01 0.00 0.00 | -0.20 0.00 0.00 | 0.00 0.14 | -1.43 -1.58", "O3 | 2.01 0.00 0.00 | 0.20 0.00 0.00 | 0.00 0.14 | -1.43 -1.58", "O4 | 0.00 0.00 -2.01 | 0.00 0.00 -0.04 | 0.00 0.02 | -1.43 -1.49", "O5 | 0.00 -2.01 0.00 | 0.00 -0.04 0.00 | 0.00 0.02 | -1.43 -1.49", "O6 | 0.00 2.01 0.00 | 0.00 0.04 0.00 | 0.00 0.02 | -1.43 -1.49", "Mg1 | 4.28 0.00 0.00 | -0.02 0.00 0.00 | 0.00 0.01 | 1.74 1.74", "Mg2 | -4.28 0.00 0.00 | 0.02 0.00 0.00 | 0.00 0.01 | 1.74 1.74", "Mg3 | 0.00 4.28 0.00 | 0.00 -0.04 0.00 | 0.00 0.00 | 1.74 1.74", "Mg4 | 0.00 -4.28 0.00 | 0.00 0.04 0.00 | 0.00 0.00 | 1.74 1.74"]}, "curves_in_HSE06": {"columns": "x | Q in u½Å | the cell's energy in eV above its own minimum, of Pd_Mg(+2) | of Pd_Mg(+1). Brackets mark a point that the curve leaves out, as one charge's electrons are changing their state there or before it, and a dash one that wasn't obtained.", "points": ["-1.29 | -1.88 | 2.640 | –", "-0.99 | -1.44 | 1.433 | –", "-0.68 | -0.99 | 0.628 | –", "-0.36 | -0.52 | 0.161 | (1.727)", "0.00 | 0.00 | 0.000 | (1.132)", "0.25 | 0.36 | 0.069 | 0.628", "0.50 | 0.73 | 0.265 | 0.275", "0.75 | 1.09 | 0.575 | 0.068", "1.00 | 1.45 | 0.990 | 0.000", "1.36 | 1.97 | 1.752 | 0.140", "1.74 | 2.53 | 2.771 | 0.608", "2.11 | 3.07 | (3.943) | 1.419", "2.48 | 3.61 | (5.280) | 2.632"]}, "host_crystal": {"primitive_cell_Å": ["2.1019 -2.1019 0.0000", "-2.1019 0.0000 -2.1019", "2.1019 2.1019 0.0000"], "supercell_matrix": [[1, 4, 5], [-1, -2, 3], [3, -2, -1]], "nearest_image_Å": 12.6, "means_over_directions_in_r²SCAN": {"optical_permittivity": 3.01, "static_permittivity": 9.8, "mean_longitudinal_optical_phonon_meV": 89}, "masses_of_one_band_and_valley_in_HSE06": {"electron": {"density_of_states": 0.36, "harmonic_mean": 0.36}, "hole": {"density_of_states": 2.3, "harmonic_mean": 0.86}}}, "notes_on_the_results": {"notes_with_values_in_HSE06_unless_they_name_another_method": ["In HSE06, DD-r²SCAN, HISS and r²SCAN the carrier changes its orbital on the defect between the minima. The curves keep to one orbital, so barriers beyond that change are less sure."]}, "run_times": ["HSE06 relaxation and search for lower electronic states in our DFT code, 3 runs (160 atoms): 18 to 23 s each on one H100.", "HSE06 in our DFT code: both charges' relaxations, the points of both curves, and the searches for lower electronic states (160 atoms): 190 s on one H100.", "HSE06 relaxation of the perfect supercell, and band edges in the primitive cell, in our DFT code (160 atoms): 14 s on one H200.", "HSE06 electron–phonon couplings with the band edges in our DFT code (160 atoms): 115 s on one H100.", "DD-r²SCAN in our DFT code: both charges' relaxations, the points of both curves, and the searches for lower electronic states (160 atoms): 219 s on one H100.", "DD-r²SCAN relaxation of the perfect supercell, and band edges in the primitive cell, in our DFT code (160 atoms): 20 s on one H200.", "HISS in our DFT code: both charges' relaxations, the points of both curves, and the searches for lower electronic states (160 atoms): 213 s on one H100.", "HISS relaxation of the perfect supercell, and band edges in the primitive cell, in our DFT code (160 atoms): 35 s on one H200.", "r²SCAN in our DFT code: both charges' relaxations, the points of both curves, and the searches for lower electronic states (160 atoms): 919 s on 32 vCPUs (AMD EPYC 9755).", "r²SCAN relaxation of the perfect supercell, and band edges in the primitive cell, in our DFT code (160 atoms): 13 s on 32 vCPUs (AMD EPYC)."]}